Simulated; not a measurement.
{"formula": "Pb2V2O5(SeO3)2", "space_group": "P-1", "property": "relaxed structure and ground state", "method": {"name": "vdW-DF-cx", "program": "VASP 6.6.1", "in_general": "The crystal is relaxed with density functional theory in VASP, a plane-wave PAW code, using vdW-DF-cx, a nonlocal van der Waals functional, with spin. DFT starts from a learned potential's guess (PET-MAD or PET-OMat) where that lies near the starting structure, and from the starting structure too where the guess goes far. A few collinear magnetic orders are tried wherever a moment survives, and the relaxation keeps the starting symmetry unless such an order lowers it. All this is at 0 K, for perfectly ordered crystals, without zero-point energy, spin–orbit coupling or a Hubbard U. VASP gives the energies, forces and stresses, and our own optimiser moves the atoms and the cell, with the stress corrected for the finite cutoff.", "caveats": ["Spin–orbit coupling, which is left out, may narrow this gap. In our tests on 186 insulators with lead, pooled over methods from PBE and r²SCAN to hybrids and G₀W₀, it took 0.3 eV off the gap in the median, and up to 1.4."]}, "values": {"volume_Å3_per_atom": 13.87, "density_g_per_cm3": 5.99, "formation_energy_eV_per_atom": -1.634, "band_gap_eV": 2.36, "least_direct_gap_eV": 2.44, "magnetic_order": "none"}, "structure": {"cell": {"a": 6.814, "b": 7.157, "c": 9.801, "alpha": 96.66, "beta": 93.11, "gamma": 95.43}, "sites": [["Pb", "2i", 0.1304, 0.452, 0.256], ["Pb", "2i", 0.1727, 0.1428, 0.8999], ["V", "2i", 0.3367, 0.9454, 0.2459], ["V", "2i", 0.3392, 0.8393, 0.5493], ["Se", "2i", 0.3383, 0.6601, 0.948], ["Se", "2i", 0.3384, 0.4011, 0.5973], ["O", "2i", 0.1166, 0.7509, 0.921], ["O", "2i", 0.1176, 0.7275, 0.53], ["O", "2i", 0.1353, 0.7855, 0.2247], ["O", "2i", 0.2255, 0.4003, 0.7481], ["O", "2i", 0.2607, 0.1267, 0.1746], ["O", "2i", 0.2723, 0.4698, 0.0377], ["O", "2i", 0.3323, 0.0278, 0.434], ["O", "2i", 0.3626, 0.9727, 0.7089], ["O", "2i", 0.4459, 0.7044, 0.3677], ["O", "2i", 0.456, 0.8235, 0.0869], ["O", "2i", 0.466, 0.6311, 0.6229]], "relaxed_in": "vdW-DF-cx", "starting_structure": "a measured one from the Crystallography Open Database", "before_relaxation": {"space_group": "P-1", "cell": {"a": 6.832, "b": 7.181, "c": 9.857, "alpha": 96.03, "beta": 93.66, "gamma": 95.45}, "sites": [["Pb", "2i", 0.1366, 0.4492, 0.2531], ["Pb", "2i", 0.1778, 0.1435, 0.8967], ["V", "2i", 0.3343, 0.9421, 0.2479], ["V", "2i", 0.3427, 0.8411, 0.5517], ["Se", "2i", 0.3335, 0.6621, 0.953], ["Se", "2i", 0.3416, 0.403, 0.6021], ["O", "2i", 0.1173, 0.7511, 0.9223], ["O", "2i", 0.1202, 0.7345, 0.5298], ["O", "2i", 0.1332, 0.785, 0.2276], ["O", "2i", 0.2287, 0.3922, 0.7468], ["O", "2i", 0.2608, 0.1207, 0.175], ["O", "2i", 0.2685, 0.4733, 0.0389], ["O", "2i", 0.3345, 0.0283, 0.4327], ["O", "2i", 0.3615, 0.972, 0.7088], ["O", "2i", 0.4472, 0.7025, 0.3676], ["O", "2i", 0.451, 0.8193, 0.0872], ["O", "2i", 0.4632, 0.6279, 0.6275]]}}, "measured": ["Measured at an unlisted temperature: a = 6.832 Å, b = 7.181 Å, c = 9.857 Å, α = 96.03°, β = 93.66° and γ = 95.45° (Li et al., Inorganic Chemistry, 2010; COD 4315913). The relaxed volume is 1.2% smaller. In the measured cell, the relaxed fractional coordinates put every atom within 0.07 Å of its measured place."], "notes_on_the_results": {"notes": ["Relaxed Pb₂V₂O₅(SeO₃)₂: space group P-1, 34 atoms in the primitive cell, 13.87 Å³ per atom, 5.99 g/cm³", "Neighbours: Pb1 has 6 O at 2.41 to 2.76 Å [3 more O at 3.07 to 3.15 Å]. Pb2 has 8 O at 2.50 to 2.83 Å [1 more O at 3.37 Å]. V1 has 6 O (5 at 1.65 to 2.09 and 1 at 2.36 Å) [VO₆ octahedron, uneven bonds, angles 73 to 103°]. V2 has 6 O at 1.63 to 2.34 Å [VO₆ octahedron, uneven bonds, angles 77 to 108°]. Se1 and Se2 have 3 O at 1.70 to 1.79 Å [SeO₃ trigonal pyramid]. O1 has 1 Se at 1.72 Å and 3 Pb (1 at 2.57, 1 at 2.81 and 1 at 2.83 Å). O2 has 1 V at 1.63 Å. O3 and O5 have 1 V at 1.65 to 1.69 Å and 2 Pb at 2.44 to 2.74 Å. O4 and O6 have 1 Se at 1.70 to 1.74 Å and 2 Pb at 2.41 to 2.74 Å. O7 has 3 V (1 at 1.86, 1 at 1.87 and 1 at 2.34 Å, the nearest two 115° apart). O8 has 2 V at 1.73 and 2.09 Å (107° apart) and 1 Pb at 2.59 Å. O9 has 1 Se at 1.75 Å, 2 V at 2.12 and 2.36 Å and 1 Pb at 2.76 Å. O10 has 1 Se at 1.79 Å, 1 V at 1.95 Å (Se–O–V 128°) and 1 Pb at 2.51 Å. O11 has 1 Se at 1.77 Å and 1 V at 1.98 Å (Se–O–V 119°). The shortest V–V distance is 3.07 Å, Pb–V 3.65 Å and Pb–Pb 3.75 Å.", "Formation energy: −1.634 eV per atom, from fcc Pb (space group Fm-3m), bcc V (space group Im-3m), trigonal Se (space group P3_121) and O₂ molecules.", "Magnetism: no moments survive from a start with parallel spins.", "Band gap (vdW-DF-cx): 2.36 eV, indirect, from a point near k = (0.23, 0.07, −0.46) to a point near k = (−0.4, 0.4, 0.33). The least direct gap is 2.44 eV, at a point near k = (0.27, 0.12, −0.42). Spin–orbit coupling, which is left out, may narrow this gap. In our tests on 186 insulators with lead, pooled over methods from PBE and r²SCAN to hybrids and G₀W₀, it took 0.3 eV off the gap in the median, and up to 1.4. Here k is in the reciprocal axes of the conventional cell."]}, "run_times": {"this_calculation": ["The learned potential PET-OMat, first guess at the structure, which DFT may not use (34 atoms): 12 s on 4 vCPUs (AMD EPYC).", "VASP, vdW-DF-cx single point, 2 runs (34 atoms): 4.0 min (12 k-points, spin-polarised, light settings) and 8.5 min (60 k-points) on 32 vCPUs (AMD EPYC).", "The learned potential PET-OMat, finite-difference Hessian to precondition DFT's relaxation (34 atoms): 21 s on 4 vCPUs (AMD EPYC).", "VASP, vdW-DF-cx relaxation (34 atoms, 12 k-points, 5 steps): 14 min on 32 vCPUs (Intel Xeon).", "VASP, vdW-DF-cx single point with band energies (34 atoms, 24 k-points, bands at 182 k-points): 37 min on 32 vCPUs (AMD EPYC).", "Together these used 34 vCPU-hours."]}}